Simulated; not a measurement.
{"formula": "BaCu4VO(PO4)4", "space_group": "P42_12", "property": "orbital make-up of the electronic states", "method": {"name": "r²SCAN+U (U = 3 eV on Cu and 1 eV on V), with Löwdin's projections of the states", "program": "our DFT code", "known_error": "In our tests on eleven compounds of Cr to Ni, VASP's U, which acts on other orbitals than our DFT code's, gave the d states 1 to 9 points more of the valence edge, in one made the lowest empty state another band's, and moved the d states' centre up by up to 0.4 eV and the anion's p down by up to 0.6 in the five where those were compared, while another choice of orbitals often changes a share by 10 to 60% of itself."}, "notes": ["Our DFT code projects the states on free atoms' orbitals, made orthogonal by Löwdin's method, and our own script averages over energy, so counts and shares are approximate.", "A shell's centre is the mean energy of the middle 80% of its filled states, over all its element's atoms, and its marks are the means around their 10% and 90% points. Its count includes its share of the bonds, so a formally empty shell has one too.", "What a shell has below the lowest energy that is counted, as in the 2s bands of N, O and F, is left out, so its count can be short.", "Energies are from the valence-band top, and states are counted down to −12 eV, or −17 for Ba 5p. A shell may have gaps between its marks, so its centre is a mean and needn't be a level. Weight in a distant band can pull a mark far out, and the centre too.", "The U lowers the filled states of the shell that it acts on and raises the empty ones, so these figures depend on its size.", "The shares of the highest filled and the lowest empty state are means over any states that are degenerate with them. Those within 0.3 eV can differ, since a flatter band nearby can outweigh that state.", "The rest of the states lies in shells that aren't named, such as most elements' outer s, or in no orbital, as between the atoms. Most metals' empty p shells aren't projected on, so their neighbours' counts and shares take in part of that weight.", "The empty d shell of Ba is projected on for the shares, and not for the counts.", "The d shell of Ba is wide enough to take in part of the neighbours' states, so its weight in the filled states can be too high.", "These states are calculated without spin–orbit coupling, which would split Ba 5p.", "The remaining notes are on the crystal's structure and ground state.", "In our tests on ten oxides and oxychlorides of divalent Cu, the gap in r²SCAN with a U missed measured ones by 0.4 eV on average, and was from 1.0 too narrow to 0.4 too wide.", "r²SCAN+U can choose the wrong magnetic order, or give one to a crystal that really has none."], "caution": "The crystal's structure or ground state is in some doubt; see the notes after the results.", "values": {"filled_shells": {"Ba 5p": {"electrons_per_atom": 6.0, "centre_eV": -11.11, "lower_mark_eV": -11.2, "upper_mark_eV": -9.5}, "Cu 3d": {"electrons_per_atom": 9.2, "centre_eV": -4.29, "lower_mark_eV": -6.6, "upper_mark_eV": -2.5}, "V 3d": {"electrons_per_atom": 3.0, "centre_eV": -3.31, "lower_mark_eV": -6.5, "upper_mark_eV": 0.0}, "P 3p": {"electrons_per_atom": 1.0, "centre_eV": -6.37, "lower_mark_eV": -7.8, "upper_mark_eV": -3.4}, "O 2p": {"electrons_per_atom": 5.1, "centre_eV": -4.12, "lower_mark_eV": -7.8, "upper_mark_eV": -1.7}}, "shares_within_0.3_eV_of_the_valence_band_top_percent": {"V 3d": 71, "O 2p": 22, "Cu 3d": 2, "P 3p": 1, "the rest": 3}, "shares_within_0.3_eV_of_the_conduction_band_bottom_percent": {"Cu 3d": 67, "O 2p": 25, "P 3p": 1, "V 3d": 1, "the rest": 6}, "shares_of_the_highest_filled_state_percent": {"V 3d": 71, "O 2p": 23, "Cu 3d": 2, "P 3p": 1, "the rest": 3}, "shares_of_the_lowest_empty_state_percent": {"Cu 3d": 69, "O 2p": 22, "P 3p": 1, "V 3d": 1, "the rest": 7}}, "structure": {"cell": {"a": 9.564, "c": 7.183}, "sites": [["Ba", "2a", 0, 0, 0], ["Cu", "8g", 0.0165, 0.2664, 0.403], ["V", "2c", 0, 0.5, 0.9795], ["P", "8g", 0.1864, 0.7218, 0.7383], ["O", "2c", 0, 0.5, 0.2074], ["O", "8g", 0.0982, 0.6693, 0.9014], ["O", "8g", 0.1201, 0.8408, 0.2717], ["O", "8g", 0.1328, 0.653, 0.5533], ["O", "8g", 0.1585, 0.1836, 0.2431]], "relaxed_in": "r²SCAN+U (U = 3 eV on Cu and 1 eV on V)", "starting_structure": "a measured one from the Crystallography Open Database"}, "ground_state": {"method": "r²SCAN+U", "program": "our DFT code", "energy_above_hull_meV_per_atom": 0, "magnetic_order": "antiferromagnetic"}, "notes_on_the_results": {"notes": ["The highest energy at which Ba 5p holds most of the states is −11.01 eV, and the next band begins 0.95 eV above that.", "The remaining notes are on the crystal's structure and ground state.", "The electrons with a U may settle in several states, and this is the lowest that a search found in this cell."]}, "run_times": {"this_property": ["Our DFT code, r²SCAN+U single point with density of states, 2 runs (108 atoms, 36 k-points, 128-point k-mesh for the density of states, spin-polarised): 30 to 33 min each on 16 vCPUs (AMD EPYC).", "Of these, the runs added for the analysis of the shells (methods run: r²SCAN+U) used 8.7 vCPU-hours.", "Of these, the runs added for the analysis of the band edges (methods run: r²SCAN+U) used 8.1 vCPU-hours.", "A calculation may also rest on runs that weren't added for it."]}}